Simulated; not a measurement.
{"formula": "LaCuMgFeO6", "space_group": "Pc", "property": "band gap and magnetic moments under pressure", "method": {"name": "r²SCAN+U (U = 2.5 eV on Fe), from cells of slightly less and more volume with the shape and atoms relaxed, at 0 K", "program": "dft", "known_error": "In our tests of r²SCAN on nine mostly stiff crystals without moments, the gap's dE/d ln V was on average 1.0 eV from the measured one and its dE/dP 7 meV per GPa, though a soft crystal's error per GPa can be many times that, and those tests say nothing of a magnet's slopes."}, "notes": ["The remaining notes are on the crystal's structure and ground state.", "r²SCAN binds monovalent Cu in oxides too weakly against divalent Cu and the metal, by about 0.1 eV for each Cu atom in our test against measurement. So it makes Cu₂O unstable against CuO and Cu, though the real one is stable.", "In our tests on oxides, the gap in r²SCAN with a U missed measured ones by 0.5 eV on average, and was about as often too wide as too narrow.", "r²SCAN+U can choose the wrong magnetic order, or give one to a crystal that really has none."], "values": {"gap_slope_with_pressure_meV_per_GPa": -51.6, "gap_slope_with_log_volume_eV": 5.75, "least_direct_gap_slope_with_log_volume_eV": 5.75, "log_moment_slope_with_log_volume": -0.2, "hydrostatic_bulk_modulus_GPa": 111}, "structure": {"cell": {"a": 5.151, "b": 5.313, "c": 9.404, "beta": 120.82}, "sites": [["La", "2a", 0, 0.2111, 0], ["Cu", "2a", 0.2471, 0.2445, 0.7509], ["Mg", "2a", 0.4349, 0.3065, 0.4888], ["Fe", "2a", 0.7262, 0.2595, 0.2488], ["O", "2a", 0.0447, 0.4784, 0.8111], ["O", "2a", 0.0997, 0.0441, 0.3033], ["O", "2a", 0.3968, 0.501, 0.1841], ["O", "2a", 0.4622, 0.0475, 0.6792], ["O", "2a", 0.5848, 0.2942, 0.028], ["O", "2a", 0.802, 0.2384, 0.4601]], "relaxed_in": "r²SCAN+U (U = 2.5 eV on Fe)", "starting_structure": "a calculated one from the Alexandria database"}, "ground_state": {"method": "r²SCAN+U", "program": "dft", "energy_above_hull_meV_per_atom": 128, "band_gap_eV": 0.22, "magnetic_order": "antiferromagnetic"}, "notes_on_the_results": {"notes": ["With 1% less and more volume (steps of 0.01 in ln V), and the shape and atoms relaxed, in the same magnetic order, the pressure changes by +1.15 and −1.08 GPa, which is a bulk modulus of 111 GPa. Each 1% of volume changes a by 0.07%, b by 0.15% and c by 0.51%, and the angles too.", "The r²SCAN+U gap changes by −59 meV when squeezed and by +56 meV when stretched, so dE/d ln V is 5.75 eV and dE/dP is −51.6 meV per GPa.", "The gap stays direct, so the least direct gap has nearly the same slope.", "The integral of the spin density's size, which is 0.43 μB per atom, changes by +0.24% when squeezed and by −0.16% when stretched, so d ln m/d ln V is −0.20."]}, "run_times": {"this_property": ["r²SCAN+U relaxation in a fixed cell, 7 runs (40 atoms, 96 k-points, spin-polarised): from 56 s (1 step) to 2.8 min (7 steps) on 16 vCPUs (AMD EPYC), summing to 15 min.", "r²SCAN+U single point with band energies, 3 runs (40 atoms, 96 k-points, bands at 120 k-points, spin-polarised): 2.2 to 2.8 min each on 16 vCPUs (AMD EPYC), summing to 7.8 min.", "Together these used 6.1 vCPU-hours."]}}